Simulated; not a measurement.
{"formula": "Zr9Nb4O3", "space_group": "P6_3/mmc", "property": "optical response and colour of a metal", "method": {"name": "r²SCAN", "program": "dft", "known_error": "In our tests on 21 metals, its reflectance near 633 nm missed the measured one by 4 percentage points in the median, but by 19 to 28 in copper, TiN and AuAl₂, and in an earlier test by 38 in VN."}, "notes": ["The spectrum is that of independent particles, without local fields or spin–orbit coupling. The free electrons' damping isn't calculated, but taken as 0.1 eV. The transitions between bands are smeared by 0.1 eV, and their lifetimes, which would smooth peaks and dips, are left out.", "A reflectance is a flat surface's at normal incidence, and the colour is that of its mirror reflection in daylight. They and ε are means over polarisations. The film is free-standing and has that mean ε, and the sunlight is AM1.5G. The sphere is far smaller than the wavelength, and a value for a range is a mean over photon energy.", "The lowest plasmon is taken as the first energy at which ε₁ rises through zero with an ε₂ under 2, or under 5 if that zero is sharp. The strongest peak of energy loss can lie far higher. Over 8 eV ε₁ often grazes zero, so the plasmon can be many eV wide, and another zero could have counted. Its energy hasn't been tested against measurement."], "structure": {"cell": {"a": 8.78, "c": 8.6}, "sites": [["Zr", "6h", 0.4535, 0.907, 0.25], ["Zr", "12k", 0.2085, 0.417, 0.5618], ["Nb", "2a", 0, 0, 0], ["Nb", "6h", 0.1107, 0.2214, 0.25], ["O", "6g", 0.5, 0, 0]], "relaxed_in": "r²SCAN", "starting_structure": "a guess, made by putting other elements into another crystal's structure, and relaxing or resizing it with learned potentials"}, "values": {"unscreened_plasma_energy_of_free_electrons_eV": 2.04, "least_unscreened_plasma_energy_over_polarisations_eV": 1.94, "polarisation_of_plasmon_and_onset": "along c", "lowest_plasmon_eV": 17.73, "interband_onset_eV": null, "reflectance_percent": {"450 nm": 55, "550 nm": 56, "633 nm": 60, "650 nm": 60}, "permittivity_at_633_nm": {"ε1": -1.9, "ε2": 28}, "interband_ε2": {"0.5 eV": 83, "0.75 eV": 61, "1 eV": 46, "1.25 eV": 34, "1.5 eV": 34, "2 eV": 26, "3 eV": 17, "5 eV": 9.9}, "plasmonic_quality_−ε1/ε2_at_633_nm": 0.07, "colour_CIELAB": {"L*": 80, "a*": 2, "b*": 1, "C*": 2}, "sunlight_absorbed_by_an_opaque_piece_percent": 40, "daylight_through_a_10_nm_film_percent": 19, "width_of_hyperbolic_range_eV": 0.0, "absorption_of_a_small_sphere_in_water_um2_per_um3": {"400 to 700 nm": 13, "700 to 1350 nm": 4.0}, "mean_interband_ε2_from_800_to_2500_nm": 49}, "ground_state": {"method": "r²SCAN", "program": "dft", "energy_above_hull_meV_per_atom": 0, "magnetic_order": "none"}, "notes_on_the_results": {"notes": ["The free electrons' plasma energy is 2.04 eV (1.9 across c and 2.2 along c). The plasmon is given for light polarised along c, where the crystal conducts best. That polarisation's ε₁ first rises through zero at 0.15 eV, but with an ε₂ of 213 that is too damped to count as a plasmon. The lowest zero that is sharp, or has little loss, is the plasmon at 17.73 eV.", "For light polarised along c, the ε₂ of the transitions between bands is already over 1 at 0.3 eV, the lowest energy that is looked at, so no onset is given. A clear window, in which it stays under 1 just above the plasmon, is looked for only where the plasmon lies under 5 eV.", "The absorption of a small sphere of it in water has no strong, clear peak between 0.5 and 5 eV, but rises to 54 μm² per μm³ by 5 eV. The sphere's plasmon needs ε₁ near −3.5 and a small ε₂.", "From 1.67 eV to 1.91 eV, ε₁ is negative for one polarisation and positive for another, and that is the widest of several such stretches. But to count as hyperbolic it has to be larger in size than ε₂ in both, and no such range is 0.05 eV wide. Within that stretch it comes nearest at 1.85 eV, where ε is 2.1 + 29i across c and −2.3 + 30i along c."]}, "run_times": {"this_property": ["r²SCAN single point with independent-particle optics (32 atoms, 5×5×5 k-mesh, 477 bands, k·p interpolation between the k-points): 84 s on 16 vCPUs (AMD EPYC)."]}}